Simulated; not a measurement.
{"material": "amorphous Si₇₁Sr₁₅Al₁₄ oxynitride with 50% N", "family": "silicate glasses and oxynitrides", "design": {"base": "Si", "second": "Al", "second_percent": 14, "third": "Sr", "third_percent": 15, "fourth": null, "fourth_percent": 0, "nitrogen": 50}, "nominal_atomic_percent": {"Al": 5.78, "N": 29.37, "O": 29.37, "Si": 29.29, "Sr": 6.19}, "method": "One cell of this glass, which learned potentials quenched from the melt and DFT then relaxed. One cell's values scatter about the glass's. Springs kept the hot anions from pairing. So fast a quench leaves more disorder than a real glass has, and the composition may really crystallise or unmix. VASP then calculated the cells in r²SCAN+rVV10 at one k-point, without spin. A cell counts as relaxed if no force is over 0.15 eV/Å. A learned potential proposes how the ions follow a strain or a field, and directions in which it slides are pinned. That can leave one cell's modulus a fifth too high. The moduli are Voigt's averages, an upper bound. Neighbours are counted within 1.32 times the cation's usual distance to its three nearest anions, and their means are over the cations. The mean bond length averages each kind of bond's median. The formation energy is from the elements' crystals and molecules, whose runs had their own cutoff and k-meshes, with no correction. The electrons' responses are plain r²SCAN's. The spectrum is of independent electrons on a finer mesh, with the empty bands raised by HSE06's shift. Tauc's line is fitted where α is 30,000 to 200,000 per cm, and no gap is given where it ends well below the cells' lowest transitions. The index is at 633 nm, from ε∞ in a finite field, with that spectrum's dispersion.", "check_against_measurements": {"summary": "Against measurements on dense films and bulk glasses of oxides and oxynitrides, this method's mean error, and its root-mean-square error in a change, were: density 1% low and 5% (45 cases); Young's modulus 18% low and 21% (29 cases); index 1% high and 3% (34 cases); dielectric constant κ 3% low and 37% (76 cases); Tauc gap 13% low and 23% (31 cases, and 1 with no value). Over amorphous materials of all sorts, they were 1% high and 2% for 50 bond lengths, and 1% high and 13% for 53 coordination numbers. No formation energy or thermal conductivity was compared.", "properties": {"density": {"bar": "met", "least_change_taken_as_resolved": "12%"}, "Young's modulus": {"bar": "missed, with an error in a change of 21% (23% among films), against a bar of 11% and 64% for predicting no change", "least_change_taken_as_resolved": "26%"}, "refractive index": {"bar": "missed, with an error in a change of 4.1% among films, against a bar of 3.5% and 19% for predicting no change", "least_change_taken_as_resolved": "7%"}, "dielectric constant κ": {"bar": "missed, with an error in a change of 37% (45% among films), against a bar of 15% and 90% for predicting no change", "least_change_taken_as_resolved": "45%"}, "Tauc gap": {"bar": "missed, with an error in a change of 23%, against a bar of 9% and 39% for predicting no change", "least_change_taken_as_resolved": "26%"}, "mean bond length": {"bar": "missed, with an error in a change of 2.7% among films, against a bar of 2% and 22% for predicting no change", "least_change_taken_as_resolved": "4%"}, "mean coordination number": {"bar": "missed, with an error in a change of 13% (15% among films), against a bar of 10% and 69% for predicting no change", "least_change_taken_as_resolved": "17%"}}}, "atoms_in_the_cell": {"Al": 5, "N": 29, "O": 29, "Si": 29, "Sr": 7}, "density_g_per_cm3": 2.897, "youngs_modulus_gpa": 94.478, "mean_coordination": 4.366, "mean_bond_length_angstrom": 1.951, "formation_energy_ev_per_atom": -2.044, "static_dielectric_constant": 8.684, "refractive_index": 1.745, "tauc_gap_ev": 4.643, "bulk_modulus_gpa": 71.63, "shear_modulus_gpa": 36.901, "electronic_dielectric_constant": 2.97, "hse06_gap_between_levels_at_gamma_ev": 3.577, "failures": [], "structure_from_the_learned_potential": {"cubic_cell_side_angstrom": 11.181, "positions_angstrom": {"Al": [[5.938, 3.115, 2.808], [1.151, 6.354, 2.664], [1.173, 7.665, 0.486], [10.436, 6.969, 9.466], [2.483, 6.204, 5.389]], "N": [[4.475, 0.356, 8.258], [4.585, 3.334, 8.356], [2.621, 0.78, 0.633], [2.327, 1.804, 9.23], [6.697, 10.098, 9.553], [9.22, 5.277, 2.201], [4.521, 10.45, 1.342], [4.744, 8.933, 7.79], [9.957, 11.119, 0.971], [2.034, 6.187, 1.025], [0.011, 1.955, 10.585], [9.594, 4.204, 4.802], [7.749, 9.931, 7.345], [11.01, 7.567, 1.847], [5.064, 1.439, 10.53], [4.108, 7.154, 5.674], [8.728, 7.336, 9.239], [0.565, 4.613, 3.016], [9.453, 0.178, 9.324], [0.787, 2.495, 4.796], [0.681, 7.972, 9.898], [5.815, 8.413, 3.432], [8.008, 0.121, 4.983], [9.47, 2.798, 2.111], [0.035, 3.531, 7.236], [3.107, 9.632, 10.051], [6.579, 7.371, 7.564], [10.171, 10.192, 5.722], [2.879, 4.593, 4.511]], "O": [[1.302, 5.995, 6.689], [7.46, 6.204, 4.431], [7.997, 8.569, 5.024], [9.81, 1.748, 6.048], [4.263, 6.023, 8.032], [3.955, 5.004, 10.461], [9.035, 6.328, 6.607], [4.883, 1.966, 2.062], [3.954, 6.617, 3.121], [1.528, 7.177, 4.238], [10.896, 5.46, 8.855], [8.573, 4.18, 10.886], [2.131, 4.637, 8.687], [1.939, 9.196, 1.114], [8.282, 7.843, 2.447], [5.412, 4.411, 3.876], [3.57, 9.253, 3.691], [0.593, 10.622, 10.024], [7.065, 1.238, 8.633], [10.211, 0.679, 3.501], [6.674, 2.262, 4.173], [5.616, 11.07, 3.743], [7.501, 4.85, 8.129], [6.925, 3.786, 1.562], [3.885, 4.428, 1.83], [2.011, 9.752, 7.898], [2.104, 3.437, 0.298], [9.93, 6.825, 4.198], [7.778, 0.667, 2.369]], "Si": [[3.64, 10.037, 8.45], [1.47, 9.395, 9.492], [2.998, 10.248, 0.465], [8.951, 5.79, 5.065], [4.041, 5.019, 3.326], [9.377, 1.066, 2.092], [2.88, 4.825, 0.569], [5.801, 0.41, 9.383], [4.342, 1.028, 0.907], [10.126, 4.081, 3.084], [9.679, 0.487, 5.029], [0.809, 4.873, 7.811], [10.693, 3.123, 5.729], [6.991, 0.724, 3.818], [4.911, 9.886, 2.916], [7.969, 6.413, 8.008], [1.687, 2.004, 10.771], [8.509, 4.013, 1.272], [8.028, 11.024, 8.652], [3.71, 4.709, 8.835], [9.654, 6.88, 2.519], [4.86, 7.301, 7.215], [4.331, 7.83, 4.124], [1.504, 3.754, 4.076], [7.315, 7.756, 3.811], [8.444, 9.888, 5.809], [10.54, 0.429, 10.618], [6.474, 9.028, 8.096], [3.925, 1.883, 8.99]], "Sr": [[8.427, 9.162, 0.076], [9.539, 3.178, 9.073], [6.083, 3.675, 6.277], [11.123, 7.947, 6.136], [0.606, 0.928, 7.755], [6.26, 3.887, 10.31], [0.512, 9.968, 2.827]]}}, "structure_relaxed_by_dft": {"cubic_cell_side_angstrom": 11.173, "positions_angstrom": {"Al": [[5.928, 3.133, 2.797], [1.148, 6.337, 2.653], [1.175, 7.656, 0.485], [10.419, 6.953, 9.473], [2.48, 6.198, 5.387]], "N": [[4.473, 0.351, 8.254], [4.565, 3.323, 8.348], [2.611, 0.775, 0.65], [2.317, 1.778, 9.237], [6.691, 10.092, 9.554], [9.213, 5.272, 2.197], [4.526, 10.447, 1.341], [4.738, 8.917, 7.801], [9.954, 11.101, 0.968], [2.035, 6.177, 1.017], [0.012, 1.959, 10.577], [9.606, 4.198, 4.794], [7.737, 9.921, 7.346], [11.0, 7.56, 1.837], [5.046, 1.442, 10.524], [4.096, 7.165, 5.67], [8.71, 7.328, 9.234], [0.576, 4.591, 3.005], [9.449, 0.203, 9.303], [0.801, 2.492, 4.79], [0.67, 7.963, 9.897], [5.804, 8.407, 3.43], [7.998, 0.132, 4.987], [9.454, 2.792, 2.098], [0.064, 3.511, 7.237], [3.101, 9.632, 10.045], [6.571, 7.36, 7.569], [10.159, 10.19, 5.725], [2.892, 4.591, 4.502]], "O": [[1.302, 5.981, 6.68], [7.449, 6.197, 4.431], [7.987, 8.564, 5.025], [9.805, 1.754, 6.053], [4.252, 6.001, 7.998], [3.975, 5.015, 10.448], [9.027, 6.322, 6.601], [4.864, 1.971, 2.074], [3.951, 6.63, 3.113], [1.528, 7.156, 4.225], [10.875, 5.455, 8.841], [8.573, 4.184, 10.864], [2.119, 4.647, 8.719], [1.937, 9.18, 1.107], [8.267, 7.841, 2.442], [5.425, 4.432, 3.877], [3.562, 9.274, 3.688], [0.578, 10.611, 10.019], [7.057, 1.248, 8.642], [10.207, 0.685, 3.5], [6.672, 2.274, 4.155], [5.604, 11.064, 3.759], [7.495, 4.829, 8.111], [6.912, 3.785, 1.539], [3.912, 4.441, 1.825], [2.004, 9.76, 7.895], [2.143, 3.426, 0.3], [9.918, 6.814, 4.19], [7.77, 0.647, 2.365]], "Si": [[3.634, 10.029, 8.444], [1.465, 9.386, 9.497], [3.001, 10.238, 0.47], [8.942, 5.773, 5.058], [4.051, 5.032, 3.322], [9.369, 1.059, 2.087], [2.899, 4.829, 0.564], [5.79, 0.406, 9.386], [4.332, 1.035, 0.913], [10.124, 4.068, 3.075], [9.669, 0.494, 5.03], [0.815, 4.866, 7.811], [10.699, 3.121, 5.728], [6.983, 0.728, 3.818], [4.92, 9.883, 2.911], [7.962, 6.4, 7.997], [1.685, 2.0, 10.778], [8.502, 4.016, 1.263], [8.021, 11.018, 8.649], [3.703, 4.703, 8.827], [9.643, 6.879, 2.515], [4.857, 7.294, 7.21], [4.314, 7.843, 4.125], [1.524, 3.745, 4.071], [7.303, 7.748, 3.813], [8.432, 9.886, 5.811], [10.524, 0.436, 10.606], [6.471, 9.015, 8.102], [3.908, 1.876, 8.983]], "Sr": [[8.427, 9.133, 0.091], [9.525, 3.176, 9.048], [6.074, 3.669, 6.27], [11.105, 7.929, 6.098], [0.602, 0.918, 7.758], [6.265, 3.886, 10.281], [0.538, 9.977, 2.835]]}}, "run_times": ["melt and quench on the learned potential PET-MAD-S 1.6 (with VASP's single points, to correct its pressure), 6 runs (99 to 102 atoms): 3,328 to 5,083 s each on 4 vCPUs (Intel Xeon).", "r²SCAN+rVV10 relaxation in VASP, 6 runs (99 to 102 atoms): 243 to 616 s each on 16 vCPUs (AMD EPYC, Intel Xeon).", "r²SCAN response to a field in VASP, 4 runs (99 to 102 atoms): 906 to 1,825 s each on 16 vCPUs (AMD EPYC, Intel Xeon).", "r²SCAN+rVV10 force constants in VASP, 4 runs (99 to 102 atoms): 517 to 710 s each on 16 vCPUs (AMD EPYC).", "r²SCAN+rVV10 elastic constants in VASP, 6 runs (99 to 102 atoms): 659 to 968 s each on 16 vCPUs (AMD EPYC, Intel Xeon).", "HSE06 levels in VASP, 4 runs (99 to 102 atoms): 120 to 142 s each on 16 vCPUs (AMD EPYC, Intel Xeon).", "r²SCAN optical spectrum in VASP, 4 runs (99 to 102 atoms): 522 to 853 s each on 16 vCPUs (AMD EPYC)."]}